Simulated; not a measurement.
{"material": "amorphous SiO₂/largely crystalline HfO₂ with an oxide layer of 75% Be and 25% Li", "family": "dipole layers between amorphous silica and largely crystalline hafnia", "design": {"dopant": "Li", "codopant": "Be", "share": 75}, "added_cations_1e14_per_cm2": {"Be": 5.44, "Li": 1.81}, "method": "Learned potentials made this structure. NEP89 quenched the two films, and PET-MAD relaxed them, and then, with every mass set to 25 u, melted the middle of the stack at 5000 K, held it at 3200 K for 4.5 ps, cooled it to 1400 K in 9 ps and then to 100 K, and relaxed it. r²SCAN at 500 eV (PAW, Γ point, dipole correction) then relaxed it for up to 12 steps, towards 0.12 eV/Å. Atoms tagged 0 stayed where the potentials put them, and those tagged 2 moved as one body. The undoped stacks' and crystalline oxides' values were calculated beforehand in the DFT code, with the same PAW files. A threshold shift is the vacuum step of a blank, which is the same stack with a layer of HfO₂, less this stack's.", "check_against_measurements": "This method missed its check: for six elements, differences between mean shifts were 0.32 V off, where 0.25 was allowed and predicting no change gives 0.44. That supports a large change's direction, and not its size. The other quantities are unchecked. No measured shift was compared for Be. No measured shift was compared for Li.", "limits": "There is no silicon channel, gate metal or fixed charge, and the layer was put at the interface by hand. The potentials have no explicit long-range electrostatics. PET-MAD's energies favour large dipoles more than r²SCAN's do, so it probably exaggerates differences between layers. The slab's free faces can set its gap. The melt's height is fixed by an assumed volume for each oxide, which the added thickness mostly repeats.", "note": "This is one small glass. Its step scatters from glass to glass by 0.6 to 1.2 V, depending on the layer, so only the mean of many is a prediction. A state's shares are as the DFT code divides it among the atoms, and another division would give other shares.", "zero_of_the_shifts": "The blank only adds HfO₂ to HfO₂, which should shift nothing, yet its vacuum step lies 0.26 ± 0.05 V from that of the stack with no layer, for an unknown cause. So the zero of these shifts is unsure by about that much, and those from the blank were mostly more negative than the measured ones. This layer's mean shift is negative from the blank and positive from the stack with no layer, so the calculation doesn't show which way it moves a threshold.", "threshold_shift_of_all_cells_V": {"mean": -0.21, "standard_error": 0.079, "cells": 128, "mean_from_the_stack_with_no_layer": 0.055}, "r2SCAN": {"vacuum_step_hafnia_less_silica_eV": -3.534, "slab_gap_eV": 1.758, "highest_filled_state_shares": {"Si": 0.05, "O": 0.93, "Hf": 0.0, "Li": 0.02, "Be": 0.0}, "lowest_empty_state_shares": {"Si": 0.0, "O": 0.39, "Hf": 0.6, "Li": 0.0, "Be": 0.0}, "threshold_shift_V": 1.452, "largest_force_left_eV_per_angstrom": 0.056, "dopants": {"Be": {"effective_coordination_number": 3.04, "oxygen_bond_angstrom": 1.555, "share_of_its_oxygens_on_Si": 0.69, "share_of_its_oxygens_on_Hf": 0.5}, "Li": {"effective_coordination_number": 1.75, "oxygen_bond_angstrom": 1.819, "share_of_its_oxygens_on_Si": 0.67, "share_of_its_oxygens_on_Hf": 0.33}}, "Si_O_Si_bridges": 37, "oxygens_on_one_Si": 22, "O_O_bonds": 0}, "structure_from_the_learned_potentials": {"cell_angstrom": [10.5, 10.5, 28.0], "elements": "Si Si Si O O Si O Si O O O O O Si O Si O Si O O O Si O O Si O O O O O Si Si Si O Si Si O Si O O O O Si O Si O O O O O Si Si O O O Si Si O O O Si O O Si O O O O O O O O Hf O O O Hf O O O O O O O O O O O Hf Hf O O O O Hf O Hf Hf Hf Hf Hf O O O O Hf O Hf O Hf Hf O O O O Hf O O Hf O Hf Hf Hf O O Hf Hf O Hf Hf O O O O Hf O O O O O O O O O Li Be Be O Be O O O O O Be Be Be O Li", "tags": "100000100111101010100010000011111100110000011010001111111110111101101000122212212212222111111221112121211212122211211122211221112212212111221221111111111111111", "positions_angstrom": [[3.352, 4.856, 11.322], [4.351, 6.326, 9.031], [2.448, 8.462, 8.182], [2.838, 4.144, 6.342], [7.627, 9.33, 5.484], [5.653, 1.527, 7.932], [5.133, 0.741, 9.268], [7.677, 0.293, 6.179], [6.146, 0.677, 6.612], [1.604, 1.034, 13.22], [2.014, 5.44, 12.001], [4.073, 6.156, 10.608], [2.887, 3.754, 10.252], [7.079, 5.138, 6.285], [0.762, 7.194, 14.035], [1.261, 4.443, 6.592], [1.5, 1.911, 8.863], [0.442, 7.311, 6.533], [4.628, 9.01, 10.817], [1.574, 8.473, 6.799], [0.241, 3.421, 5.791], [9.214, 2.897, 6.107], [9.05, 7.359, 12.522], [8.537, 1.519, 5.448], [8.112, 7.9, 6.115], [5.745, 7.101, 8.873], [7.882, 7.853, 7.736], [10.353, 6.924, 7.984], [0.173, 6.433, 10.507], [1.244, 9.491, 14.87], [10.488, 7.628, 9.463], [9.363, 10.181, 10.778], [7.735, 6.81, 11.81], [0.377, 3.762, 10.606], [7.291, 6.694, 8.725], [4.309, 4.074, 7.021], [8.312, 10.124, 11.947], [4.551, 5.597, 13.78], [3.362, 9.729, 8.53], [4.557, 2.524, 7.333], [8.149, 4.062, 5.723], [8.451, 0.153, 7.597], [8.473, 1.536, 8.465], [9.449, 8.811, 9.867], [4.085, 10.209, 9.934], [7.405, 5.312, 7.876], [1.399, 8.47, 9.417], [3.285, 7.091, 8.097], [7.002, 2.208, 8.535], [9.685, 7.836, 5.68], [3.716, 8.14, 17.393], [0.51, 5.142, 11.419], [7.928, 6.609, 10.182], [10.157, 5.062, 12.763], [10.216, 1.136, 15.194], [1.185, 0.64, 14.75], [6.443, 9.732, 15.399], [9.072, 1.02, 9.876], [0.437, 10.375, 11.242], [4.376, 4.826, 8.455], [1.873, 10.499, 11.989], [7.274, 5.386, 12.384], [2.92, 0.472, 10.833], [1.452, 3.355, 9.407], [0.984, 4.418, 8.212], [2.473, 9.134, 12.601], [7.625, 6.274, 16.635], [9.368, 2.627, 7.705], [5.998, 5.588, 14.554], [7.318, 6.586, 5.55], [1.026, 5.926, 5.954], [5.529, 4.662, 6.095], [1.014, 10.0, 18.479], [3.725, 6.408, 20.729], [6.212, 1.161, 22.488], [3.725, 9.907, 20.731], [6.382, 2.841, 18.329], [6.254, 6.408, 20.532], [1.007, 6.404, 20.553], [7.559, 4.565, 18.455], [6.211, 4.659, 22.486], [3.412, 1.154, 22.549], [4.661, 2.927, 16.946], [8.652, 8.155, 22.552], [0.966, 4.654, 22.509], [6.212, 8.164, 22.482], [8.981, 2.901, 20.737], [7.633, 2.717, 16.704], [6.479, 9.988, 18.375], [2.609, 7.928, 14.114], [4.914, 8.286, 18.602], [10.347, 4.658, 18.992], [3.482, 5.395, 15.01], [6.254, 9.915, 20.528], [2.263, 6.405, 22.132], [10.027, 9.779, 17.205], [0.924, 6.278, 18.382], [8.761, 4.522, 16.664], [10.099, 1.152, 21.032], [9.107, 1.192, 16.942], [7.504, 9.906, 22.116], [2.848, 9.529, 17.734], [1.008, 9.906, 20.551], [5.2, 6.386, 16.909], [2.122, 4.43, 17.787], [2.263, 2.903, 22.132], [5.028, 4.702, 18.837], [10.096, 4.652, 21.034], [2.8, 6.825, 17.762], [7.504, 6.405, 22.119], [2.263, 9.905, 22.133], [8.981, 9.903, 20.735], [0.289, 8.123, 18.95], [2.256, 1.385, 18.425], [6.256, 2.904, 20.529], [0.952, 2.946, 18.469], [2.395, 1.205, 15.684], [7.6, 1.113, 18.612], [7.504, 2.902, 22.118], [3.412, 8.155, 22.548], [4.843, 4.657, 21.013], [3.875, 4.862, 16.97], [6.517, 6.33, 18.436], [1.009, 2.899, 20.55], [3.727, 2.906, 20.733], [8.757, 8.107, 16.649], [3.731, 1.057, 17.109], [8.421, 4.481, 14.752], [4.842, 8.159, 21.01], [4.844, 1.157, 21.012], [3.709, 8.238, 15.769], [0.968, 8.156, 22.509], [8.65, 4.652, 22.55], [7.678, 10.195, 16.447], [10.097, 8.155, 21.034], [7.53, 8.212, 18.462], [10.268, 1.197, 18.837], [9.166, 8.522, 14.873], [0.968, 1.156, 22.509], [8.654, 1.151, 22.551], [10.186, 3.035, 16.937], [8.982, 6.404, 20.74], [3.41, 4.656, 22.547], [5.05, 1.08, 18.835], [9.478, 3.55, 13.487], [7.329, 5.076, 13.847], [7.19, 9.446, 12.678], [4.265, 7.104, 13.124], [0.078, 8.523, 14.497], [6.602, 7.998, 12.122], [6.621, 8.159, 15.644], [4.345, 4.505, 12.588], [6.434, 10.141, 13.888], [10.097, 6.4, 16.91], [5.047, 7.968, 11.838], [10.072, 6.529, 13.236], [6.288, 6.647, 15.742], [5.301, 10.327, 16.499], [1.365, 0.292, 9.402]]}, "structure_after_r2SCAN": {"cell_angstrom": [10.5, 10.5, 28.0], "elements": "Si Si Si O O Si O Si O O O O O Si O Si O Si O O O Si O O Si O O O O O Si Si Si O Si Si O Si O O O O Si O Si O O O O O Si Si O O O Si Si O O O Si O O Si O O O O O O O O Hf O O O Hf O O O O O O O O O O O Hf Hf O O O O Hf O Hf Hf Hf Hf Hf O O O O Hf O Hf O Hf Hf O O O O Hf O O Hf O Hf Hf Hf O O Hf Hf O Hf Hf O O O O Hf O O O O O O O O O Li Be Be O Be O O O O O Be Be Be O Li", "tags": "100000100111101010100010000011111100110000011010001111111110111101101000122212212212222111111221112121211212122211211122211221112212212111221221111111111111111", "positions_angstrom": [[3.248, 4.899, 11.305], [4.351, 6.326, 9.031], [2.448, 8.462, 8.182], [2.838, 4.144, 6.342], [7.627, 9.33, 5.484], [5.653, 1.527, 7.932], [5.108, 0.771, 9.278], [7.677, 0.293, 6.179], [6.146, 0.677, 6.612], [1.359, 1.206, 13.125], [1.909, 5.505, 11.967], [4.021, 6.176, 10.606], [2.812, 3.773, 10.258], [7.079, 5.138, 6.285], [0.512, 7.298, 14.036], [1.261, 4.443, 6.592], [1.406, 1.903, 8.9], [0.442, 7.311, 6.533], [4.524, 9.075, 10.84], [1.574, 8.473, 6.799], [0.241, 3.421, 5.791], [9.214, 2.897, 6.107], [8.876, 7.355, 12.572], [8.537, 1.519, 5.448], [8.112, 7.9, 6.115], [5.745, 7.101, 8.873], [7.882, 7.853, 7.736], [10.353, 6.924, 7.984], [0.064, 6.47, 10.527], [0.857, 9.659, 14.735], [10.464, 7.647, 9.45], [9.28, 10.17, 10.759], [7.584, 6.828, 11.805], [0.298, 3.784, 10.595], [7.291, 6.694, 8.725], [4.309, 4.074, 7.021], [8.217, 10.084, 11.927], [4.286, 5.717, 13.767], [3.362, 9.729, 8.53], [4.557, 2.524, 7.333], [8.149, 4.062, 5.723], [8.451, 0.153, 7.597], [8.473, 1.536, 8.465], [9.404, 8.817, 9.834], [4.024, 10.274, 9.934], [7.405, 5.312, 7.876], [1.39, 8.467, 9.418], [3.285, 7.091, 8.097], [7.002, 2.208, 8.535], [9.685, 7.836, 5.68], [3.263, 8.384, 17.354], [0.406, 5.161, 11.405], [7.871, 6.614, 10.206], [10.061, 5.068, 12.76], [9.838, 1.343, 15.044], [0.814, 0.801, 14.613], [6.067, 9.925, 15.302], [9.016, 1.027, 9.895], [0.354, 10.351, 11.217], [4.376, 4.826, 8.455], [1.76, 10.64, 11.942], [7.072, 5.419, 12.379], [2.845, 0.56, 10.808], [1.383, 3.355, 9.412], [0.984, 4.418, 8.212], [2.394, 9.33, 12.641], [7.253, 6.492, 16.633], [9.368, 2.627, 7.705], [5.727, 5.747, 14.551], [7.318, 6.586, 5.55], [1.026, 5.926, 5.954], [5.529, 4.662, 6.095], [0.567, 10.25, 18.408], [3.223, 6.643, 20.655], [5.71, 1.396, 22.414], [3.223, 10.142, 20.657], [5.95, 3.054, 18.25], [5.752, 6.643, 20.457], [0.505, 6.639, 20.478], [7.091, 4.776, 18.431], [5.709, 4.894, 22.412], [2.91, 1.389, 22.475], [4.236, 3.15, 16.898], [8.15, 8.39, 22.478], [0.464, 4.889, 22.434], [5.71, 8.399, 22.407], [8.479, 3.136, 20.663], [7.238, 2.959, 16.655], [6.046, 10.219, 18.287], [2.34, 8.064, 14.066], [4.46, 8.504, 18.541], [9.855, 4.89, 18.897], [3.172, 5.544, 14.965], [5.752, 10.15, 20.453], [1.762, 6.64, 22.058], [9.64, 10.035, 17.094], [0.49, 6.512, 18.321], [8.395, 4.751, 16.679], [9.597, 1.388, 20.958], [8.723, 1.42, 16.782], [7.003, 10.141, 22.042], [2.404, 9.762, 17.682], [0.506, 10.141, 20.477], [4.821, 6.548, 16.848], [1.673, 4.682, 17.76], [1.761, 3.138, 22.057], [4.551, 4.938, 18.798], [9.594, 4.887, 20.96], [2.372, 7.059, 17.713], [7.002, 6.64, 22.044], [1.761, 10.14, 22.058], [8.479, 10.138, 20.661], [-0.195, 8.364, 18.874], [1.806, 1.62, 18.328], [5.754, 3.139, 20.455], [0.518, 3.176, 18.398], [1.969, 1.38, 15.616], [7.144, 1.336, 18.532], [7.002, 3.137, 22.044], [2.91, 8.39, 22.474], [4.341, 4.892, 20.938], [3.447, 5.078, 16.941], [6.087, 6.563, 18.381], [0.507, 3.134, 20.476], [3.225, 3.141, 20.659], [8.369, 8.331, 16.59], [3.31, 1.282, 17.016], [8.169, 4.699, 14.763], [4.34, 8.394, 20.936], [4.342, 1.392, 20.938], [3.354, 8.448, 15.744], [0.466, 8.391, 22.435], [8.148, 4.887, 22.476], [7.284, 10.424, 16.353], [9.595, 8.39, 20.96], [7.093, 8.458, 18.417], [9.806, 1.433, 18.763], [8.833, 8.666, 14.827], [0.466, 1.392, 22.435], [8.152, 1.386, 22.476], [9.812, 3.236, 16.837], [8.48, 6.64, 20.666], [2.909, 4.892, 22.473], [4.584, 1.286, 18.768], [9.16, 3.685, 13.474], [7.05, 5.221, 13.851], [7.027, 9.479, 12.627], [4.028, 7.22, 13.115], [-0.258, 8.626, 14.388], [6.451, 8.015, 12.129], [6.235, 8.365, 15.647], [4.182, 4.573, 12.626], [6.171, 10.229, 13.77], [9.717, 6.632, 16.841], [4.894, 8.026, 11.849], [9.909, 6.517, 13.234], [5.936, 6.835, 15.713], [4.905, 10.573, 16.377], [1.281, 0.25, 9.313]]}, "run_times": ["melt and quench of 2 cells with the learned potential PET-MAD, 64 runs (159 atoms): 2,230 to 5,603 s each on 4 vCPUs (AMD EPYC, Intel Xeon).", "r²SCAN relaxation, 128 runs (159 atoms): 107 to 1,411 s each on 16 vCPUs (AMD EPYC, Intel Xeon).", "HSE06 single point, 4 runs (159 atoms): 487 to 757 s each on 16 vCPUs (AMD EPYC, Intel Xeon)."]}